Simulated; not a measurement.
{"formula": "Rb2CrBr6", "space_group": "Fm-3m", "property": "magnetic ground state among collinear orders", "method": {"name": "r²SCAN+U+rVV10 (U = 1 eV on Cr)", "program": "dft", "known_error": "On oxides and halides with a U in our tests, it told rightly whether a magnet has a net moment or is an antiferromagnet in 158 of 184, missed measured ordered moments by 0.3 μB on average, and gave an order to 10 of 11 that really have none. Its competing phases and elements may have used any of our builds. Put on one zero, their energies agreed within 0.13 meV per atom in nine of ten, but about one magnetic run in fifty ended in another state."}, "notes": ["The moments are spins alone, and a site's is that within a sphere whose radius is about 0.4 of its atom's shortest bond."], "caution": "Some of these results are doubtful; see the notes after them.", "structure": {"cell": {"a": 10.29}, "sites": [["Rb", "8c", 0.25, 0.25, 0.25], ["Cr", "4a", 0, 0, 0], ["Br", "24e", 0.2429, 0, 0]], "relaxed_in": "r²SCAN+U+rVV10 (U = 1 eV on Cr)", "starting_structure": "a calculated one from the Alexandria database"}, "values": {"magnetic_order": "antiferromagnetic", "kind_of_order_is_decided_in_this_method": false, "net_moment_μB_per_formula_unit": 0.0, "site_moments_μB": {"Cr": [2.88, -2.88]}, "list_of_orders": [{"order": "parallel spins", "energy_meV_per_magnetic_atom": 0}, {"order": "the ground state's order (spins opposed in 2/3 of the Cr–Cr pairs at 7.28 Å)", "energy_meV_per_magnetic_atom": 3.9}, {"order": "spins opposed in half of the Cr–Cr pairs at 7.28 Å", "energy_meV_per_magnetic_atom": 4.8}, {"order": "no moments", "energy_meV_per_magnetic_atom": 2449}]}, "ground_state": {"method": "r²SCAN+U+rVV10", "program": "dft", "energy_above_hull_meV_per_atom": 57}, "notes_on_the_results": {"notes": ["By their coarse meshes of k-points, the list's energies can be several meV off.", "The magnetic order is undecided, since the lowest states are too close to rank with confidence. One of them has a net moment of 3.2 μB per formula unit, and the values are for another. Spins are opposed in 2/3 of the Cr–Cr pairs at 7.28 Å and in none at 10.29 Å. The spins form alternating (100) layers, 5.1 Å apart. With its spins parallel, the net moment is 3.16 μB per formula unit, which counts the spin outside the spheres too.", "This is the lowest state found from eight collinear starts. The list's distances and energies, per Cr, are from rougher runs with fewer k-points, on the structure relaxed from parallel spins. With the full k-points, and relaxed only where that promised a gain, this state lies 2.9 meV per Cr below parallel spins. Relaxing this order promised next to no gain, so its structure is the one to which the parallel start relaxed.", "The electrons with a U may settle in several states, and this is the lowest that a search found in this cell.", "The crystal comes out as a metal with its U, which suits insulators: a U favours moments, and an order of charges or orbitals that would open a gap can be missed."]}}